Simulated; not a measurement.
{"formula": "MnTe", "space_group": "Pnma", "property": "magnetocrystalline anisotropy and orbital moments", "method": {"name": "r²SCAN with spin–orbit coupling, in the projected form, by second variation, without the spins' canting", "program": "dft", "known_error": "On insulators with first-row d³ or high-spin d⁵ ions in our tests, it missed the measured anisotropy by up to 0.35 meV per magnetic atom. On eight of those in the DFT code, second variation missed by up to 0.13 meV, which was half of that crystal's measured value, and gave the wrong sign for one with a tiny anisotropy. r²SCAN has no unique form for spins that can tilt. On 60 random magnets with small cells, in the DFT code but with older PAW data and coarser k-meshes, the spin–orbit part in its multicollinear form, which we trust less, differed from the projected form's by a median of 21%, and had the other sign for 6."}, "notes": ["In the calculated order, spins are opposed in all of the Mn–Mn pairs at 3.19 Å and in none at 4.21 Å. The real crystal's pattern can be another.", "The anisotropy is for 0 K, and includes the dipolar energy. We haven't tested the orbital moments against measurements.", "The remaining notes are on the crystal's structure and ground state.", "Without a U, the gap in r²SCAN+rVV10 of a compound with moments on an open d shell can be several times too narrow.", "With spin–orbit coupling a gap in r²SCAN+rVV10 is usually too narrow, so it needn't be nearer the real one than the gap without.", "r²SCAN+rVV10 can choose the wrong magnetic order, or give one to a crystal that really has none."], "caution": "Some of these results are doubtful; see the notes after them.", "structure": {"cell": {"a": 7.043, "b": 4.513, "c": 7.493}, "sites": [["Mn", "4c", 0.1231, 0.25, 0.0955], ["Te", "4c", 0.2387, 0.25, 0.4426]], "relaxed_in": "r²SCAN+rVV10", "starting_structure": "a calculated one from the Materials Project"}, "values": {"anisotropy_constant_MJ_per_m3": 0.5, "anisotropy_energy_meV_per_magnetic_atom": 0.19, "easy_axis": "c", "hard_axis": "a", "direction_is_clear_of_the_known_error": false, "orbital_moments_μB": {"spins along c": {"Mn": 0.036}, "spins along b": {"Mn": 0.027}}}, "ground_state": {"method": "r²SCAN+rVV10", "program": "dft", "energy_above_hull_meV_per_atom": 45, "magnetic_order": "antiferromagnetic"}, "notes_on_the_results": {"notes": ["Spin–orbit coupling is added to the collinear state by second variation. In r²SCAN the spin moments within atomic spheres are Mn ±4.28 μB. Without spin–orbit coupling, and on a rough k-mesh, the gap is about 1.9 eV.", "The easiest direction comes out as c. Spins along b cost 0.187 meV per magnetic atom more, and along a, the hardest, 0.282. The barrier between the first two is K = 0.50 MJ/m³. In our tests on insulators semilocal functionals have missed by as much as this K, so which direction is easiest is in some doubt.", "In meV per magnetic atom, the energy along b less that along c is made of +0.198 from spin–orbit coupling in second variation and −0.010 from the dipolar fields between the atoms (without a sample's shape). Half the change in each element's spin–orbit energy is Mn +0.133, Te +0.057. That splits what two elements cause together equally between them, and would add up to the first part if second order were exact.", "Orbital moments are means over a site's atoms, projected on orthogonalised (Löwdin) atomic orbitals, in second variation, and positive where parallel to the atom's spin.", "The dipolar part is summed over the spin density of the run without spin–orbit coupling. It leaves out each atom's field on itself, taking an atom to be all the points that lie nearest to it. With touching spheres as the atoms, it would be −0.009 meV per magnetic atom, in place of −0.010.", "In its projected form, r²SCAN sees the spin density only along the direction that is being tested, so a tilt of the spins away from that direction has no exchange field. Symmetry lets the spins cant when they lie along some of these directions. The projected form leaves out the energy of that canting, which can exceed the whole anisotropy, and reverse its sign. Second variation in the multicollinear form, which includes canting but can also give an ion a false anisotropy, above all one of spin ½, would make the whole energy along b less that along c +0.189 meV per magnetic atom, in place of +0.187.", "The finest k-mesh has 384 points, with a smearing of 0.05 eV. The directions are compared by their free energies at that smearing. The PAW data and the cutoff, of 528 eV, are the defaults of the DFT code.", "The remaining notes are on the crystal's structure and ground state.", "The crystal's relaxation moved far from the starting structure.", "The crystal's relaxation began in space group P2_1/m with 8 atoms in the primitive cell, and ended within 0.03 Å of the higher symmetry of space group Pnma.", "The crystal lies 45 meV per atom above another structure of this formula, one from our own calculations in space group P4/nmm.", "Another structure of this formula, a measured one (COD 1537607) in space group P6_3/mmc, lies 33 meV per atom below the crystal."]}, "run_times": {"this_property": ["r²SCAN single point (8 atoms, 48 k-points, spin-polarised): 15 s on 4 vCPUs (Intel Xeon).", "NumPy and SciPy, dipolar sum over the spin density: 5 s on 4 vCPUs (Intel Xeon).", "r²SCAN single point with force-theorem magnetic anisotropy, continued from the converged state, 3 runs (8 atoms, 48 k-points, spin-polarised): from 41 s to 2.4 min (384-point k-mesh for the non-self-consistent bands) on 4 vCPUs (Intel Xeon), summing to 5.4 min.", "Together these used 23 vCPU-minutes."]}}